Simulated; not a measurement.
{"formula": "Y8RuGa2", "space_group": "C2/m", "property": "electric field gradients and quadrupole couplings", "method": {"name": "r²SCAN", "program": "dft", "known_error": "In our tests on 74 crystals, none a known magnet or with a U, 83 quadrupole couplings lay typically 10% from the measured ones, but small ones can be far off, and in four salts with nearly degenerate d orbitals Fe's Mössbauer splittings were mostly 1.6 to 3 times too large."}, "notes": ["The gradients are for atoms at rest. Vzz is the tensor's principal value of largest size. A coupling is the size of eQVzz/h, for the isotope's tabulated quadrupole moment Q (Stone, IAEA, INDC(NDS)-0833, 2021). A site's number counts its element's sites in the structure's order.", "The gradients are those of the magnetic state, whose order, uneven filling of the orbitals or slight distortion can give a site a gradient or an asymmetry that the structure's symmetry forbids. Where it makes a site's atoms differ, the largest is given. An NQR line leaves out the hyperfine field of that order, which would split it."], "caution": "Some of these results are doubtful; see the notes after them.", "structure": {"cell": {"a": 18.289, "b": 4.985, "c": 6.653, "beta": 104.05}, "sites": [["Y", "4i", 0.0879, 0, 0.4467], ["Y", "4i", 0.1542, 0, 0.9728], ["Y", "4i", 0.2928, 0, 0.6813], ["Y", "4i", 0.4748, 0, 0.2106], ["Ru", "2a", 0, 0, 0], ["Ga", "4i", 0.3135, 0, 0.256]], "relaxed_in": "r²SCAN", "starting_structure": "a calculated one from the Alexandria database"}, "values": {"sites": {"Y1": {"Vzz_1e21_V_per_m2": -3.9, "asymmetry": 0.84}, "Y2": {"Vzz_1e21_V_per_m2": -6.66, "asymmetry": 0.15}, "Y3": {"Vzz_1e21_V_per_m2": -2.06, "asymmetry": 0.85}, "Y4": {"Vzz_1e21_V_per_m2": 3.18, "asymmetry": 0.72}, "Ru": {"Vzz_1e21_V_per_m2": -0.96, "asymmetry": 0.5, "isotope": "101Ru", "quadrupole_coupling_size_MHz": 10.6, "highest_NQR_line_MHz": 3.06}, "Ga": {"Vzz_1e21_V_per_m2": 3.32, "asymmetry": 0.39, "Vzz_axis": "at 52° to its shortest bond (to Y)", "isotope": "69Ga", "quadrupole_coupling_size_MHz": 13.7, "highest_NQR_line_MHz": 7.04}}}, "ground_state": {"method": "r²SCAN", "program": "dft", "energy_above_hull_meV_per_atom": 76, "magnetic_order": "ferromagnetic", "kind_of_order_is_decided_in_this_method": false}, "notes_on_the_results": {"notes": ["By Löwdin's projections, Ga's p orbital along the axis of Vzz holds 0.88 electrons, and the two across it 0.94 each on average. These counts move charge from anions to cations, so they compare only between sites with like neighbours, and to about 0.03 electron. In our tests an imbalance of under 0.2 electron followed the gradient poorly.", "At Y1, Y2, Y3, Y4 and Ru, a coarser mesh of k-points may change the gradient by up to a quarter, or by 0.04 × 10²¹ V/m² where it is small.", "Where the asymmetry is near 1, Vzz's sign and axis say little.", "The remaining notes are on the crystal's structure and ground state.", "The magnetic order is undecided, since the lowest states are too close to rank with confidence. DFT often gives a metal weak moments that the real one lacks, so this one's may not be real."]}, "run_times": {"this_property": ["r²SCAN single point with electric field gradients, 2 runs (11 atoms, spin-polarised): 51 s (320 k-points) and 1.7 min (756 k-points) on 16 vCPUs (AMD EPYC).", "r²SCAN single point (11 atoms, 320 k-points, spin-polarised): 57 s on 16 vCPUs (AMD EPYC).", "Together these used 57 vCPU-minutes."]}}